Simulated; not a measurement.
{"formula": "Y4C2TeS", "space_group": "P-6m2", "property": "relaxed structure and formation energy", "method": {"name": "r²SCAN", "program": "dft", "known_error": "On compounds other than oxides and halides in our tests, it missed measured formation enthalpies by 0.06 eV per atom and volumes by 1.6% on average. Its competing phases and elements may have used any of our builds. Put on one zero, their energies agreed within 0.13 meV per atom in nine of ten, but about one magnetic run in fifty ended in another state."}, "notes": ["A learned potential took the relaxation's first steps, and DFT finished it. No distortion of lower symmetry was looked for, except any that an order of spins or orbitals brings, so the crystal may be unstable against one.", "The values with spin–orbit coupling rest on a further run, with no atom moved. All the others leave it out.", "The hull is built from a list of measured and predicted phases of these elements, in the same method. Most of those were relaxed by a learned potential and then loosely by DFT, which in a few left the potential's cell as it was.", "In our tests the cohesive energies of 22 transition metals missed by 0.4 eV per atom on average, and a compound carries its elements' errors in proportion.", "The states at the Fermi level are averaged over about 0.1 eV.", "A label such as Y1 counts that element's sites, in the structure's order.", "The formation energy is relative to hcp Y (ferromagnetic in r²SCAN, unlike the real metal; the moments lower that metal by about 40 meV per Y atom), graphite, trigonal Te and orthorhombic S₈.", "Our list of phases has no other structure of this formula, so none was compared."], "values": {"formation_energy_eV_per_atom": -1.292, "energy_above_hull_meV_per_atom": 23, "cohesive_energy_eV_per_atom": 5.91, "band_gap_eV": 0.0, "states_at_fermi_level_per_eV_per_atom": 0.13, "unenhanced_sommerfeld_coefficient_mJ_per_K2_per_mol_of_atoms": 0.3, "density_g_per_cm3": 5.39, "volume_Å3_per_atom": 20.77, "magnetic_order": "none", "formation_energy_with_spin_orbit_eV_per_atom": -1.291, "band_gap_with_spin_orbit_eV": 0.0, "states_at_fermi_level_with_spin_orbit_per_eV_per_atom": 0.12, "dimensions_of_bonding": 3, "is_polar": false, "nearest_neighbours_Å": {"Y–C": 2.54, "Y–S": 2.87, "Y–Te": 3.11}, "neighbours": {"Y1": "3 C at 2.56 Å, 3 S at 2.87 Å and 3 Y at 3.43 Å [YC₃S₃ octahedron, angles 82 to 95°]", "Y2": "3 C at 2.54 Å, 3 Te at 3.11 Å and 3 Y at 3.43 Å [YC₃Te₃ octahedron, angles 75 to 96°]", "C": "6 Y (3 at 2.54 and 3 at 2.56 Å)", "Te": "6 Y at 3.11 Å", "S": "6 Y at 2.87 Å"}, "lowest_mixture_of_other_formulas": [{"formula": "Y2CS", "space_group": "R-3m", "share_of_atoms": 0.5, "formation_energy_eV_per_atom": -1.54, "structure_is_from": "Alexandria"}, {"formula": "Y2CTe", "space_group": "P6_3/mmc", "share_of_atoms": 0.5, "formation_energy_eV_per_atom": -1.092, "structure_is_from": "OQMD"}], "energy_above_that_mixture_meV_per_atom": 23}, "structure": {"cell": {"a": 3.773, "c": 13.478}, "sites": [["Y", "2g", 0, 0, 0.3617], ["Y", "2h", "1/3", "2/3", 0.1651], ["C", "2i", "2/3", "1/3", 0.2622], ["Te", "1a", 0, 0, 0], ["S", "1d", "1/3", "2/3", 0.5]], "relaxed_in": "r²SCAN", "before_relaxation": {"source": "a calculated one from the Open Quantum Materials Database", "space_group": "P-6m2", "cell": {"a": 3.765, "c": 13.542}, "sites": [["Y", "2g", 0, 0, 0.3621], ["Y", "2h", "1/3", "2/3", 0.1659], ["C", "2i", "2/3", "1/3", 0.2621], ["Te", "1a", 0, 0, 0], ["S", "1d", "1/3", "2/3", 0.5]]}}, "notes_on_the_results": {"notes": ["Through its 3 C and 3 S, Y1 shares a face with 1 Y, edges with 9 Y, and corners with 9 Y (Y–C/S–Y 135 to 179°). Through its 3 C and 3 Te, Y2 shares a face with 1 Y, edges with 9 Y, and corners with 9 Y (Y–C/Te–Y 139 to 179°).", "No lower state came from starting with parallel spins.", "It has no gap, as the valence and conduction bands overlap, by at least 0.45 eV.", "With spin–orbit coupling it has no gap, as the valence and conduction bands overlap by at least 0.70 eV. Without it there is none, as they overlap by at least 0.45 eV. The two overlaps come from different k-points, so a change in them needn't all be the coupling's."]}, "run_times": {"relaxation_and_ground_state": ["The learned potential PET-MAD, first guess at the structure, which DFT may not use (8 atoms): 10 s on 4 vCPUs (AMD EPYC).", "r²SCAN single point, 5 runs (8 atoms): from 9 s (300 k-points, light settings) to 15 s (676 k-points) on 4 vCPUs (AMD EPYC), summing to 61 s.", "r²SCAN relaxation (8 atoms, 300 k-points, 5 steps): 17 s on 4 vCPUs (AMD EPYC).", "r²SCAN single point with band energies, 2 runs (8 atoms, 363 k-points): 12 s (bands at 18 k-points) and 25 s (bands at 123 k-points) on 4 vCPUs (AMD EPYC).", "r²SCAN single point with band energies (8 atoms, 363 k-points, bands at 387 k-points): 13 s on 16 vCPUs (AMD EPYC).", "r²SCAN single point with density of states (8 atoms, 192 k-points, 1,536-point k-mesh for the density of states): 21 s on 4 vCPUs (AMD EPYC).", "r²SCAN+SOC single point with density of states (8 atoms, 192 k-points, 1,536-point k-mesh for the density of states): 17 s on 16 vCPUs (AMD EPYC).", "r²SCAN+SOC single point with band energies (8 atoms, 192 k-points, bands at 8 k-points): 11 s on 16 vCPUs (Intel Xeon).", "Together these used 21 vCPU-minutes."]}}